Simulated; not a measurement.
{"formula": "La4AuC", "space_group": "C2/c", "property": "orbital make-up of the electronic states", "method": {"name": "r²SCAN, with Löwdin's projections of the states", "program": "our DFT code", "known_error": "In our tests on 61 crystals, our DFT code and VASP agreed within 0.05 eV on a centre and 1 point on a share nine times in ten, but another choice of orbitals often changes a share by 10 to 60% of itself, and typically moves a centre by 0.1 eV, or by 0.3 for an early metal's d and 0.7 for a metal's p."}, "notes": ["Our DFT code projects the states on free atoms' orbitals, made orthogonal by Löwdin's method, and our own script averages over energy, so counts and shares are approximate.", "A shell's centre is the mean energy of the middle 80% of its filled states, over all its element's atoms, and its marks are the means around their 10% and 90% points. Its count includes its share of the bonds, so a formally empty shell has one too.", "Energies are from the Fermi level, and states are counted down to −12 eV, or −17 for La 5d and C 2p. A shell may have gaps between its marks, so its centre is a mean and needn't be a level. Weight in a distant band can pull a mark far out, and the centre too.", "Densities of states are of both spins, and are converged to about 5%, except beside narrow peaks and in dips. Those at the Fermi level are averaged over about 0.1 eV, so beside a steep edge they take in its tail.", "The rest of the states lies in shells that aren't named, such as most elements' outer s, or in no orbital, as between the atoms. Most metals' empty p shells aren't projected on, so their neighbours' counts and shares take in part of that weight.", "The d shell of La is wide enough to take in part of the neighbours' states, so its weight in the filled states and at the Fermi level can be too high.", "The f shell of La is empty in the free atom, so its count is mixed in from other states, and its weight in the filled states and at the Fermi level depends much on the projection.", "These states are calculated without spin–orbit coupling, which would split Au 5d."], "structure": {"cell": {"a": 8.467, "b": 14.892, "c": 6.551, "beta": 121.29}, "sites": [["La", "8f", 0.1305, 0.199, 0.1303], ["La", "8f", 0.2313, 0.0465, 0.6935], ["Au", "4e", 0, 0.6176, 0.25], ["C", "4e", 0, 0.0708, 0.25]], "relaxed_in": "r²SCAN", "starting_structure": "a calculated one from the Alexandria database"}, "values": {"filled_shells": {"La 5d": {"electrons_per_atom": 2.1, "centre_eV": null, "lower_mark_eV": null, "upper_mark_eV": -0.2}, "La 4f": {"electrons_per_atom": 0.2, "centre_eV": -1.5, "lower_mark_eV": -5.2, "upper_mark_eV": -0.1}, "Au 5d": {"electrons_per_atom": 9.5, "centre_eV": -4.93, "lower_mark_eV": -5.1, "upper_mark_eV": -4.7}, "C 2p": {"electrons_per_atom": 3.0, "centre_eV": -2.04, "lower_mark_eV": -2.5, "upper_mark_eV": -1.1}}, "states_at_the_fermi_level_per_eV_per_atom": 1.03, "mean_states_per_eV_per_atom_in_ranges_from_the_fermi_level": {"−1.5 to 0 eV": 0.77, "−0.3 to 0 eV": 1.1, "0 to 0.3 eV": 1.1, "0 to 1.5 eV": 1.11}, "shares_at_the_fermi_level_percent": {"La 5d": 73, "La 4f": 7, "C 2p": 3, "Au 5d": 1, "the rest": 16}, "states_at_the_fermi_level_per_eV_per_atom_of_its_element": {"La 5d": 1.13, "La 4f": 0.1, "Au 5d": 0.083, "C 2p": 0.2}}, "ground_state": {"method": "r²SCAN", "program": "our DFT code", "energy_above_hull_meV_per_atom": 87, "magnetic_order": "none"}, "notes_on_the_results": {"notes": ["Part of La 5d lies far down, among the s bands, which pull its lower mark down to −5.7 eV, and can pull its centre too, which comes out at −1.52 eV, so neither is given as a value.", "Within 1.5 eV of the Fermi level the density of states, per eV and atom and averaged over about 0.1 eV, is highest (1.40) at the upper end of that range. Within 1.5 eV of the Fermi level it is lowest (0.18) at the lower end of that range."]}, "run_times": {"this_property": ["Our DFT code, r²SCAN single point with density of states (12 atoms, 6×6×6 k-mesh, 12×12×12 k-mesh for the density of states): 88 s on 16 vCPUs (AMD EPYC)."]}}